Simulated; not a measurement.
{"formula": "Sr2Pt2In3Sn", "space_group": "Cm", "property": "Mössbauer parameters", "of": {"nucleus": "119Sn"}, "method": {"name": "r²SCAN", "program": "dft", "known_error": "In our tests its isomer shifts missed 27 measured ones by 0.12 mm/s on average, and its splittings were typically a quarter off, and too large for tin(II)."}, "notes": ["The parameters are for atoms at rest. Velocities are for the γ ray of 23.87 keV. The splitting has the sign of eQVzz, for the excited level's tabulated quadrupole moment Q of −132 mb (Stone, IAEA, INDC(NDS)-0833, 2021).", "The isomer shift is against CaSnO₃ or SnO₂, from the density at the nucleus by a straight line that is fitted to the measured shifts of 27 sites. How well it ranks similar crystals hasn't been tested.", "Spin–orbit coupling is left out, which can move the gradients at and beside Pt, In and Sn. In our tests it moved some heavy elements' by next to nothing, and Bi's in Bi₂Se₃ by over half."], "structure": {"cell": {"a": 11.297, "b": 4.491, "c": 7.772, "beta": 90.4}, "sites": [["Sr", "2a", 0, 0, 0], ["Sr", "2a", 0.1237, 0, 0.4996], ["Pt", "2a", 0.2785, 0, 0.9935], ["Pt", "2a", 0.8442, 0, 0.5024], ["In", "2a", 0.4079, 0, 0.3008], ["In", "2a", 0.4127, 0, 0.6946], ["In", "2a", 0.714, 0, 0.1963], ["Sn", "2a", 0.7144, 0, 0.8024]], "relaxed_in": "r²SCAN", "starting_structure": "a calculated one from the Open Quantum Materials Database"}, "values": {"sites": {"Sn": {"isomer_shift_mm_per_s": 1.9, "quadrupole_splitting_mm_per_s": -0.96, "Vzz_1e21_V_per_m2": 11.4, "asymmetry": 0.28, "Vzz_axis": "along a"}}}, "ground_state": {"method": "r²SCAN", "program": "dft", "energy_above_hull_meV_per_atom": 1, "magnetic_order": "none"}, "notes_on_the_results": {"notes": ["By Löwdin's projections, Sn's valence shell holds 1.33 s and 2.71 p electrons, of which the p orbital along the axis of Vzz holds 0.83 electrons, and the two across it 0.94 each on average. These counts move charge from anions to cations, so they compare only between sites with like neighbours, and to about 0.03 electron. In our tests an imbalance of under 0.2 electron followed the gradient poorly. In a few test crystals an s electron was worth about +3.6 mm/s of shift, and a p electron −0.4."]}, "run_times": {"this_property": ["r²SCAN single point with electric field gradients, 2 runs (8 atoms): 27 s (960 k-points) and 57 s (1,944 k-points) on 16 vCPUs (AMD EPYC).", "r²SCAN single point (8 atoms, 540 k-points): 22 s on 16 vCPUs (AMD EPYC).", "Together these used 28 vCPU-minutes."]}}